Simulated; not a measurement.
{"material": "amorphous Hf₂Y₂O₇ on AlGaAs₂", "family": "amorphous insulators on silicon, germanium and other cubic channels", "design": {"channel": "AlGaAs2", "host": "Hf", "guest": "Y", "share": 0.5, "nitrogen": 0}, "what": "one periodic stack of amorphous Hf₂Y₂O₇ and AlGaAs₂(001), with two interfaces", "formula": "Al24Ga24Hf22Y22As40O89", "method": "A stack is periodic, with two abrupt interfaces on AlGaAs₂(001), and has no native oxide, interlayer, hydrogen or fixed charge. Both of the channel's faces end in Al and Ga. The insulator has just enough extra anions to take the electrons of the faces' cut bonds. The channel is an unstrained, ordered cell of eight atoms, and not a random alloy. The insulator was melted and quenched between the faces by the learned potential PET-MAD, with every mass set to 25 u, under restraints that keep the channel whole, its back bonds free of anions, the anions apart and the film unpolarised. Then r²SCAN relaxed it for up to about eight steps at one k-point, with the channel's inner planes held, and lined up the two sides by the potentials at their atoms. The insulator's edges are medians over 6 cells of the glass alone, which PET-MAD quenched and r²SCAN relaxed. They are from PBE0 with 1/ε∞ of exact exchange, in one snapshot of PET-MAD's zero-point and 300 K vibrations. The channel's edges are HSE06's at r²SCAN's lattice, with the valence edge raised as spin–orbit coupling raises r²SCAN's. The code is our DFT code, but for the channel's lattice and spin–orbit shift and the glass's ε∞, which are VASP's.", "check_against_measurements": {"summary": "This method failed its check, against internal photoemission from one group on 12 channels and photoemission from seven groups on silicon. Between channels, a change in the insulator's conduction edge over the channel's valence edge was 0.68 eV off (root mean square), where 0.5 was allowed and predicting no change gives 0.70. A change of insulator was 0.69 eV off for electrons, against 0.64, and 0.87 for holes, against 0.92. Without silica, both were about twice as far off as predicting no change. Against internal photoemission, the conduction edges of insulators other than silica lay 0.5 eV too low on silicon, on average, and 0.5 eV too high on germanium. Barriers for holes were 0.7 eV too high on average, and Al₂O₃'s and HfO₂'s on silicon 0.9 to 2.3 eV too high. Nine of the alloy channels weren't compared, SiGe among them. The channel's gap, which the barrier for electrons subtracts, is unchecked, as are the density, the permittivity and the bonds.", "properties": {}}, "caveats": ["The potential feels no long-range field, and it sets where the ions near the interface end up, and so the interface's dipole. Melting eight pairs again in r²SCAN moved their mean barriers by up to 0.7 eV, and the standard errors leave that out.", "A stack has a gap if r²SCAN gives it over 0.3 eV at its one k-point. The others are averaged in, and the mean is unsound if they are the majority.", "By our own rule, a cell is partly crystallised if its cations' strongest Bragg peak is over half a perfect crystal's. Glassy ones have 0.15 to 0.4 of it, and some lie between.", "The hybrid's gaps of these glasses can miss those of real films by about 2 eV either way. Silica's is 9.9 eV against a measured 8.9 (Afanas'ev and Stesmans, 2000)."], "this_stack": {"electron_barrier_ev": 1.755, "hole_barrier_ev": 2.694, "r2scan_gap_at_one_k_point_ev": 1.818}, "mean_of_all_stacks": {"electron_barrier_ev": 1.375, "hole_barrier_ev": 3.074, "percent_with_a_gap": 100.0}, "partly_crystallised": false, "strongest_bragg_peak_of_the_cations": 0.238, "mean_atom_of_the_channel_faces": {"bonds_to_insulator_anions": 1.938, "bonds_to_insulator_cations": 0.125, "bonds_along_the_face": 0.0, "share_with_under_four_bonds": 0.188}, "largest_force_left_ev_angstrom": 0.027, "quench_ps": 13.8, "structure_from_learned_potential": {"lattice_angstrom": [[11.347, 0.0, 0.0], [0.0, 11.347, 0.0], [0.0, 0.0, 30.617]], "sites_fractional": [["Al", 0.9963, 0.0034, 0.469], ["Ga", 0.2086, 0.2109, 0.4613], ["Al", 0.976, 0.476, 0.4659], ["Ga", 0.2933, 0.7895, 0.4435], ["Al", 0.4882, 0.9941, 0.4601], ["Ga", 0.7543, 0.2737, 0.4696], ["Al", 0.5072, 0.4891, 0.4725], ["Ga", 0.8239, 0.7755, 0.479], ["As", 0.1143, 0.3668, 0.4181], ["As", 0.3674, 0.1249, 0.4157], ["As", 0.12, 0.884, 0.4168], ["As", 0.3864, 0.6185, 0.4165], ["As", 0.6217, 0.3765, 0.4161], ["As", 0.8716, 0.1288, 0.4219], ["As", 0.6427, 0.8715, 0.425], ["As", 0.887, 0.6322, 0.42], ["Al", 0.9938, 0.2448, 0.3711], ["Ga", 0.2487, 0.0019, 0.3684], ["Al", 0.0024, 0.7512, 0.3703], ["Ga", 0.249, 0.4991, 0.3724], ["Al", 0.4992, 0.2518, 0.3706], ["Ga", 0.7495, 0.0004, 0.3742], ["Al", 0.5111, 0.7534, 0.3732], ["Ga", 0.7506, 0.5041, 0.3725], ["As", 0.1246, 0.125, 0.3243], ["As", 0.3754, 0.375, 0.3243], ["As", 0.1246, 0.625, 0.3243], ["As", 0.3754, 0.875, 0.3243], ["As", 0.6246, 0.125, 0.3243], ["As", 0.8754, 0.375, 0.3243], ["As", 0.6246, 0.625, 0.3243], ["As", 0.8754, 0.875, 0.3243], ["Al", 0.0, 0.0, 0.278], ["Ga", 0.25, 0.25, 0.278], ["Al", 0.0, 0.5, 0.278], ["Ga", 0.25, 0.75, 0.278], ["Al", 0.5, 0.0, 0.278], ["Ga", 0.75, 0.25, 0.278], ["Al", 0.5, 0.5, 0.278], ["Ga", 0.75, 0.75, 0.278], ["As", 0.1246, 0.375, 0.2316], ["As", 0.3754, 0.125, 0.2316], ["As", 0.1246, 0.875, 0.2316], ["As", 0.3754, 0.625, 0.2316], ["As", 0.6246, 0.375, 0.2316], ["As", 0.8754, 0.125, 0.2316], ["As", 0.6246, 0.875, 0.2316], ["As", 0.8754, 0.625, 0.2316], ["Al", 0.0, 0.25, 0.1853], ["Ga", 0.25, 0.0, 0.1853], ["Al", 0.0, 0.75, 0.1853], ["Ga", 0.25, 0.5, 0.1853], ["Al", 0.5, 0.25, 0.1853], ["Ga", 0.75, 0.0, 0.1853], ["Al", 0.5, 0.75, 0.1853], ["Ga", 0.75, 0.5, 0.1853], ["As", 0.1246, 0.125, 0.139], ["As", 0.3754, 0.375, 0.139], ["As", 0.1246, 0.625, 0.139], ["As", 0.3754, 0.875, 0.139], ["As", 0.6246, 0.125, 0.139], ["As", 0.8754, 0.375, 0.139], ["As", 0.6246, 0.625, 0.139], ["As", 0.8754, 0.875, 0.139], ["Al", 0.9955, 0.0067, 0.0899], ["Ga", 0.2533, 0.246, 0.0924], ["Al", 0.9939, 0.5069, 0.0964], ["Ga", 0.255, 0.7517, 0.0928], ["Al", 0.4982, 0.9987, 0.0901], ["Ga", 0.7568, 0.2418, 0.0911], ["Al", 0.5003, 0.4996, 0.0924], ["Ga", 0.7495, 0.753, 0.0918], ["As", 0.1311, 0.3928, 0.0553], ["As", 0.3784, 0.1293, 0.0391], ["As", 0.1251, 0.8756, 0.0463], ["As", 0.3933, 0.6406, 0.0459], ["As", 0.6221, 0.3629, 0.0492], ["As", 0.882, 0.1303, 0.037], ["As", 0.6251, 0.874, 0.042], ["As", 0.873, 0.6219, 0.0464], ["Al", 0.9888, 0.3165, 0.006], ["Ga", 0.2575, 0.9869, 0.999], ["Al", 0.0194, 0.727, 0.0034], ["Ga", 0.2396, 0.5341, 0.0107], ["Al", 0.5296, 0.2403, 0.9925], ["Ga", 0.7154, 0.0155, 0.991], ["Al", 0.5572, 0.7119, 0.9929], ["Ga", 0.7498, 0.4821, 0.0043], ["O", 0.4306, 0.8114, 0.739], ["O", 0.9659, 0.0965, 0.572], ["O", 0.1515, 0.5428, 0.602], ["O", 0.2376, 0.5976, 0.7303], ["O", 0.9749, 0.7838, 0.9535], ["O", 0.8497, 0.3067, 0.6401], ["Y", 0.6109, 0.2375, 0.7642], ["O", 0.6335, 0.4376, 0.8884], ["O", 0.1647, 0.1396, 0.8122], ["O", 0.1256, 0.6275, 0.9837], ["Hf", 0.0165, 0.4612, 0.829], ["O", 0.8442, 0.8751, 0.634], ["O", 0.3702, 0.7502, 0.8305], ["O", 0.3762, 0.4223, 0.487], ["Hf", 0.2806, 0.5864, 0.8389], ["Y", 0.2484, 0.4816, 0.5352], ["Y", 0.8564, 0.2084, 0.8183], ["O", 0.6516, 0.6031, 0.7764], ["Y", 0.2242, 0.2588, 0.6818], ["O", 0.082, 0.4023, 0.683], ["O", 0.0106, 0.1001, 0.9164], ["O", 0.8649, 0.5503, 0.8452], ["Hf", 0.1001, 0.0523, 0.7629], ["O", 0.162, 0.9376, 0.6052], ["O", 0.2813, 0.6704, 0.9005], ["Hf", 0.77, 0.4682, 0.632], ["O", 0.3117, 0.3087, 0.7473], ["Hf", 0.9307, 0.2549, 0.9203], ["O", 0.3447, 0.9903, 0.8477], ["O", 0.3244, 0.6593, 0.5492], ["O", 0.5471, 0.9516, 0.8855], ["O", 0.7607, 0.1909, 0.7228], ["Hf", 0.331, 0.0257, 0.614], ["O", 0.0939, 0.648, 0.8318], ["O", 0.298, 0.6815, 0.6481], ["O", 0.876, 0.7659, 0.7737], ["O", 0.4775, 0.6037, 0.7002], ["O", 0.2484, 0.9959, 0.7327], ["O", 0.1042, 0.8639, 0.7707], ["O", 0.249, 0.2327, 0.8896], ["O", 0.8006, 0.925, 0.7232], ["Hf", 0.2139, 0.3806, 0.9202], ["Y", 0.2241, 0.7906, 0.7176], ["O", 0.2649, 0.9574, 0.9412], ["O", 0.5414, 0.404, 0.7406], ["Y", 0.488, 0.5183, 0.9241], ["O", 0.0791, 0.8681, 0.8735], ["O", 0.6408, 0.8882, 0.5547], ["Hf", 0.7113, 0.5164, 0.5266], ["Hf", 0.7001, 0.5128, 0.8338], ["O", 0.7094, 0.341, 0.8128], ["O", 0.8401, 0.8577, 0.8529], ["O", 0.8244, 0.4253, 0.5692], ["O", 0.8641, 0.3726, 0.9753], ["Y", 0.0981, 0.6795, 0.9119], ["Y", 0.9222, 0.3184, 0.7106], ["O", 0.2187, 0.1696, 0.6102], ["O", 0.3772, 0.129, 0.67], ["O", 0.9183, 0.9002, 0.5018], ["O", 0.948, 0.3592, 0.7817], ["Y", 0.7161, 0.745, 0.6014], ["Y", 0.6065, 0.2484, 0.8943], ["Hf", 0.5084, 0.0243, 0.8271], ["Hf", 0.3687, 0.4736, 0.7341], ["Hf", 0.1614, 0.5535, 0.6683], ["Hf", 0.4985, 0.7732, 0.6738], ["O", 0.099, 0.4917, 0.8941], ["O", 0.7354, 0.1143, 0.6048], ["Hf", 0.12, 0.1793, 0.5569], ["O", 0.1019, 0.0991, 0.4928], ["O", 0.0635, 0.1693, 0.7169], ["O", 0.6098, 0.8641, 0.8056], ["O", 0.3876, 0.4029, 0.5774], ["O", 0.3494, 0.4502, 0.8754], ["Hf", 0.508, 0.7151, 0.7931], ["O", 0.4908, 0.2023, 0.838], ["O", 0.4954, 0.0793, 0.7625], ["O", 0.5391, 0.0958, 0.4984], ["O", 0.5707, 0.9434, 0.6793], ["O", 0.8625, 0.6219, 0.6257], ["Hf", 0.0048, 0.7961, 0.8163], ["Hf", 0.2365, 0.7639, 0.5929], ["Hf", 0.7803, 0.9269, 0.7872], ["O", 0.6346, 0.5807, 0.9785], ["O", 0.5189, 0.7281, 0.6113], ["O", 0.5919, 0.6541, 0.8559], ["Y", 0.9857, 0.5738, 0.5692], ["O", 0.699, 0.0816, 0.8101], ["Y", 0.4447, 0.2744, 0.5308], ["O", 0.8106, 0.6792, 0.5306], ["O", 0.6238, 0.1365, 0.9692], ["O", 0.6512, 0.5582, 0.5861], ["O", 0.0806, 0.3034, 0.9588], ["Y", 0.4545, 0.5249, 0.6229], ["O", 0.9817, 0.311, 0.8641], ["O", 0.1895, 0.4418, 0.8124], ["O", 0.0248, 0.3157, 0.5646], ["O", 0.7472, 0.1971, 0.5257], ["O", 0.0676, 0.5238, 0.5075], ["O", 0.0655, 0.7069, 0.6838], ["Y", 0.6669, 0.8126, 0.8894], ["O", 0.0712, 0.747, 0.5685], ["Y", 0.8731, 0.7503, 0.6954], ["O", 0.2494, 0.2544, 0.5189], ["Y", 0.9786, 0.9074, 0.5821], ["O", 0.4096, 0.554, 0.7935], ["Hf", 0.6285, 0.0619, 0.5551], ["O", 0.3504, 0.8943, 0.6624], ["O", 0.9367, 0.0272, 0.7958], ["Y", 0.3024, 0.2812, 0.8198], ["Y", 0.7385, 0.0398, 0.6727], ["O", 0.7525, 0.9194, 0.944], ["O", 0.4739, 0.1094, 0.5817], ["O", 0.8108, 0.4916, 0.6999], ["O", 0.5111, 0.7453, 0.9399], ["Hf", 0.4157, 0.006, 0.7125], ["Hf", 0.6419, 0.5346, 0.715], ["O", 0.6759, 0.7057, 0.681], ["Y", 0.1831, 0.0555, 0.8795], ["O", 0.6097, 0.4444, 0.6564], ["Hf", 0.8576, 0.2408, 0.5782], ["O", 0.5736, 0.6142, 0.4991], ["O", 0.7899, 0.1928, 0.8907], ["O", 0.3122, 0.4613, 0.9642], ["O", 0.3598, 0.8859, 0.5721], ["O", 0.3159, 0.4379, 0.6704], ["O", 0.3977, 0.874, 0.4782], ["O", 0.5009, 0.3269, 0.9473], ["Y", 0.9232, 0.932, 0.9136], ["O", 0.8386, 0.4173, 0.484], ["Y", 0.4793, 0.7705, 0.5346], ["Y", 0.377, 0.8418, 0.8974], ["O", 0.5969, 0.3883, 0.512]]}, "structure_after_r2scan": {"lattice_angstrom": [[11.347, 0.0, 0.0], [0.0, 11.347, 0.0], [0.0, 0.0, 30.617]], "sites_fractional": [["Al", 0.9922, 0.9996, 0.4681], ["Ga", 0.2058, 0.208, 0.46], ["Al", 0.9729, 0.4728, 0.4645], ["Ga", 0.2906, 0.7856, 0.4444], ["Al", 0.4861, 0.9896, 0.46], ["Ga", 0.7496, 0.2709, 0.4696], ["Al", 0.5017, 0.4861, 0.4716], ["Ga", 0.8191, 0.7717, 0.4787], ["As", 0.113, 0.3645, 0.4174], ["As", 0.3659, 0.1222, 0.4157], ["As", 0.1193, 0.8812, 0.417], ["As", 0.3843, 0.617, 0.4159], ["As", 0.6204, 0.3745, 0.4157], ["As", 0.8691, 0.1281, 0.4217], ["As", 0.6417, 0.8693, 0.4246], ["As", 0.8837, 0.6305, 0.4198], ["Al", 0.992, 0.2428, 0.3708], ["Ga", 0.247, 0.9996, 0.3685], ["Al", 0.0013, 0.7493, 0.3704], ["Ga", 0.2471, 0.4973, 0.3722], ["Al", 0.4975, 0.2498, 0.3706], ["Ga", 0.7486, 0.9994, 0.374], ["Al", 0.5106, 0.7533, 0.3731], ["Ga", 0.7496, 0.5028, 0.3726], ["As", 0.1246, 0.125, 0.3243], ["As", 0.3754, 0.375, 0.3243], ["As", 0.1246, 0.625, 0.3243], ["As", 0.3754, 0.875, 0.3243], ["As", 0.6246, 0.125, 0.3243], ["As", 0.8754, 0.375, 0.3243], ["As", 0.6246, 0.625, 0.3243], ["As", 0.8754, 0.875, 0.3243], ["Al", 0.0, 0.0, 0.278], ["Ga", 0.25, 0.25, 0.278], ["Al", 0.0, 0.5, 0.278], ["Ga", 0.25, 0.75, 0.278], ["Al", 0.5, 0.0, 0.278], ["Ga", 0.75, 0.25, 0.278], ["Al", 0.5, 0.5, 0.278], ["Ga", 0.75, 0.75, 0.278], ["As", 0.1246, 0.375, 0.2316], ["As", 0.3754, 0.125, 0.2316], ["As", 0.1246, 0.875, 0.2316], ["As", 0.3754, 0.625, 0.2316], ["As", 0.6246, 0.375, 0.2316], ["As", 0.8754, 0.125, 0.2316], ["As", 0.6246, 0.875, 0.2316], ["As", 0.8754, 0.625, 0.2316], ["Al", 0.0, 0.25, 0.1853], ["Ga", 0.25, 0.0, 0.1853], ["Al", 0.0, 0.75, 0.1853], ["Ga", 0.25, 0.5, 0.1853], ["Al", 0.5, 0.25, 0.1853], ["Ga", 0.75, 0.0, 0.1853], ["Al", 0.5, 0.75, 0.1853], ["Ga", 0.75, 0.5, 0.1853], ["As", 0.1246, 0.125, 0.139], ["As", 0.3754, 0.375, 0.139], ["As", 0.1246, 0.625, 0.139], ["As", 0.3754, 0.875, 0.139], ["As", 0.6246, 0.125, 0.139], ["As", 0.8754, 0.375, 0.139], ["As", 0.6246, 0.625, 0.139], ["As", 0.8754, 0.875, 0.139], ["Al", 0.9956, 0.006, 0.0898], ["Ga", 0.2529, 0.2459, 0.0927], ["Al", 0.9948, 0.5056, 0.0959], ["Ga", 0.2549, 0.7515, 0.093], ["Al", 0.4982, 0.9968, 0.0898], ["Ga", 0.7566, 0.2416, 0.0913], ["Al", 0.5005, 0.4988, 0.0922], ["Ga", 0.7489, 0.7524, 0.092], ["As", 0.1304, 0.3897, 0.0543], ["As", 0.3758, 0.1267, 0.0393], ["As", 0.1225, 0.8724, 0.0462], ["As", 0.3915, 0.6383, 0.0455], ["As", 0.6213, 0.3611, 0.0489], ["As", 0.8795, 0.1283, 0.0366], ["As", 0.6233, 0.8701, 0.0416], ["As", 0.8707, 0.6199, 0.0465], ["Al", 0.9877, 0.3121, 0.0053], ["Ga", 0.2532, 0.985, 0.9989], ["Al", 0.0163, 0.7241, 0.003], ["Ga", 0.2374, 0.5317, 0.0098], ["Al", 0.5265, 0.2361, 0.9936], ["Ga", 0.7128, 0.0121, 0.9906], ["Al", 0.5535, 0.706, 0.9928], ["Ga", 0.7496, 0.4791, 0.0036], ["O", 0.4275, 0.8006, 0.7397], ["O", 0.9669, 0.0879, 0.5709], ["O", 0.143, 0.5453, 0.6009], ["O", 0.2279, 0.5868, 0.7293], ["O", 0.9694, 0.7778, 0.9529], ["O", 0.8422, 0.2953, 0.6395], ["Y", 0.6044, 0.2288, 0.7648], ["O", 0.6289, 0.4262, 0.888], ["O", 0.1623, 0.1283, 0.811], ["O", 0.1217, 0.624, 0.9833], ["Hf", 0.0135, 0.451, 0.8285], ["O", 0.8379, 0.866, 0.6356], ["O", 0.3675, 0.7405, 0.8319], ["O", 0.3724, 0.4177, 0.4868], ["Hf", 0.275, 0.5774, 0.8394], ["Y", 0.2429, 0.47, 0.5354], ["Y", 0.8512, 0.2007, 0.8183], ["O", 0.6435, 0.5908, 0.7762], ["Y", 0.2182, 0.2475, 0.6814], ["O", 0.0733, 0.3889, 0.68], ["O", 0.0064, 0.0937, 0.9159], ["O", 0.8612, 0.5392, 0.8454], ["Hf", 0.0942, 0.0408, 0.7624], ["O", 0.1554, 0.9119, 0.6154], ["O", 0.2726, 0.6642, 0.9004], ["Hf", 0.7634, 0.4579, 0.6314], ["O", 0.3028, 0.3003, 0.7461], ["Hf", 0.9272, 0.2485, 0.92], ["O", 0.3397, 0.9811, 0.8479], ["O", 0.3267, 0.6415, 0.5522], ["O", 0.5421, 0.9439, 0.886], ["O", 0.7547, 0.1844, 0.723], ["Hf", 0.3253, 0.0098, 0.6146], ["O", 0.0886, 0.6384, 0.8309], ["O", 0.2852, 0.6732, 0.649], ["O", 0.8685, 0.7554, 0.7742], ["O", 0.4712, 0.5939, 0.6987], ["O", 0.241, 0.9842, 0.731], ["O", 0.0949, 0.8525, 0.7685], ["O", 0.2451, 0.2256, 0.8885], ["O", 0.801, 0.9198, 0.7243], ["Hf", 0.2129, 0.373, 0.9202], ["Y", 0.2175, 0.7808, 0.7141], ["O", 0.2603, 0.9542, 0.9412], ["O", 0.5327, 0.3929, 0.7394], ["Y", 0.4859, 0.5107, 0.9243], ["O", 0.0737, 0.8607, 0.8724], ["O", 0.6352, 0.8781, 0.5541], ["Hf", 0.7056, 0.5104, 0.5259], ["Hf", 0.6962, 0.5034, 0.8341], ["O", 0.7069, 0.3352, 0.8107], ["O", 0.8336, 0.8486, 0.8529], ["O", 0.8157, 0.4138, 0.5683], ["O", 0.8632, 0.3691, 0.9744], ["Y", 0.0901, 0.6703, 0.9115], ["Y", 0.9156, 0.3084, 0.7104], ["O", 0.2115, 0.1501, 0.6083], ["O", 0.371, 0.1177, 0.6699], ["O", 0.9118, 0.8969, 0.4996], ["O", 0.9456, 0.35, 0.7809], ["Y", 0.7123, 0.7365, 0.6014], ["Y", 0.6011, 0.2371, 0.8966], ["Hf", 0.5028, 0.0163, 0.8278], ["Hf", 0.3611, 0.4649, 0.7333], ["Hf", 0.1518, 0.5424, 0.6683], ["Hf", 0.5016, 0.7667, 0.6762], ["O", 0.0979, 0.4823, 0.8934], ["O", 0.7356, 0.1009, 0.6036], ["Hf", 0.1167, 0.1754, 0.555], ["O", 0.098, 0.0973, 0.4909], ["O", 0.0561, 0.157, 0.716], ["O", 0.6038, 0.8566, 0.8057], ["O", 0.3817, 0.3913, 0.578], ["O", 0.3467, 0.4433, 0.8753], ["Hf", 0.5034, 0.7052, 0.7943], ["O", 0.488, 0.194, 0.839], ["O", 0.4826, 0.0751, 0.7639], ["O", 0.5368, 0.0905, 0.4984], ["O", 0.5713, 0.9383, 0.6828], ["O", 0.8564, 0.6105, 0.6246], ["Hf", 1.0, 0.7871, 0.8159], ["Hf", 0.223, 0.7457, 0.593], ["Hf", 0.7749, 0.9184, 0.7884], ["O", 0.6345, 0.5775, 0.9772], ["O", 0.5156, 0.7246, 0.6129], ["O", 0.5887, 0.645, 0.8563], ["Y", 0.9765, 0.5698, 0.567], ["O", 0.6937, 0.0741, 0.8093], ["Y", 0.4421, 0.2678, 0.5304], ["O", 0.8057, 0.672, 0.5298], ["O", 0.6211, 0.1337, 0.9691], ["O", 0.6456, 0.5516, 0.5853], ["O", 0.0785, 0.2964, 0.9581], ["Y", 0.4455, 0.521, 0.6223], ["O", 0.9782, 0.302, 0.8634], ["O", 0.1861, 0.4316, 0.8122], ["O", 0.0213, 0.3109, 0.5638], ["O", 0.7449, 0.1907, 0.5252], ["O", 0.0642, 0.5181, 0.5066], ["O", 0.0552, 0.6941, 0.6838], ["Y", 0.6611, 0.8047, 0.8909], ["O", 0.0605, 0.7438, 0.5652], ["Y", 0.867, 0.7428, 0.6975], ["O", 0.2474, 0.2504, 0.5178], ["Y", 0.9777, 0.9023, 0.5874], ["O", 0.4012, 0.5471, 0.7923], ["Hf", 0.6251, 0.0512, 0.5549], ["O", 0.3572, 0.8836, 0.6628], ["O", 0.9324, 0.0185, 0.7969], ["Y", 0.2986, 0.2707, 0.8193], ["Y", 0.7365, 0.0337, 0.6738], ["O", 0.7476, 0.9156, 0.9435], ["O", 0.47, 0.0912, 0.582], ["O", 0.8027, 0.479, 0.6993], ["O", 0.5061, 0.7383, 0.9397], ["Hf", 0.4102, 0.9975, 0.7134], ["Hf", 0.6345, 0.5229, 0.7145], ["O", 0.6736, 0.6963, 0.6822], ["Y", 0.1779, 0.0489, 0.8793], ["O", 0.6018, 0.4378, 0.655], ["Hf", 0.8543, 0.2314, 0.5777], ["O", 0.5686, 0.6094, 0.4986], ["O", 0.7861, 0.1865, 0.8905], ["O", 0.3096, 0.4586, 0.9633], ["O", 0.3413, 0.8725, 0.571], ["O", 0.3069, 0.4291, 0.6694], ["O", 0.3972, 0.869, 0.4783], ["O", 0.495, 0.3208, 0.9481], ["Y", 0.9183, 0.926, 0.913], ["O", 0.8352, 0.4149, 0.4827], ["Y", 0.4721, 0.7626, 0.5362], ["Y", 0.3702, 0.8343, 0.8982], ["O", 0.5923, 0.3825, 0.5101]]}, "definitions": "The barrier for holes is the channel's valence edge less the insulator's, and that for electrons is the insulator's conduction edge less the channel's. By our own rule, the glass's valence edge passes over one filled level for every 20 anions, which in oxides usually puts it 0.2 to 0.7 eV under the highest, and with nitrogen can put it further. Its conduction edge passes over up to as many empty levels that are spread over fewer than ten atoms.", "run_times": ["r²SCAN and HSE06 on the channel's crystal in our DFT code (8 atoms): 41 s on 16 vCPUs (AMD EPYC).", "melt, quench and vibrations of the glass with PET-MAD, 6 runs (99 atoms): 831 to 927 s each on 4 vCPUs (Intel Xeon).", "r²SCAN relaxation of the glass in our DFT code, 6 runs (99 atoms): 112 to 301 s each on 16 vCPUs (AMD EPYC, Intel Xeon).", "levels of the glass in our DFT code, once with HSE06 and twice with dielectric-dependent PBE0, 6 runs (99 atoms): 342 to 863 s each on 16 vCPUs (AMD EPYC, Intel Xeon).", "melt and quench of the insulator on the channel with PET-MAD, 10 runs (221 atoms): 509 to 1,743 s each on 16 vCPUs (AMD EPYC, Intel Xeon).", "r²SCAN relaxation of the stack in our DFT code, 10 runs (221 atoms): 185 to 621 s each on 16 vCPUs (AMD EPYC, Intel Xeon)."]}